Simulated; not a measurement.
{"film": "amorphous InGaZnO₄ (cooled at 270 K/ps)", "defect": "one H in an oxygen vacancy", "method": "Plane-wave PAW DFT in VASP 6.6.1, with the potentials In_d, Ga_d_GW, Zn, O and H, at 450 eV, in a periodic amorphous cell of about 72 metal atoms, made self-consistent at the one k-point (¼, ¼, ¼). Each run begins with a rough one in PBEsol, which in a charged cell gives a BRMIX warning, as it starts from neutral atoms. Every run is a single point at a structure that r²SCAN relaxed in our DFT code, in a cell that a learned potential had quenched. A defect's structure is a minimum from a search about one site. It needn't be the lowest there, nor its charge the stable one. The cell has one defect for about 100 O, and a uniform background cancels any charge. Its O are matched to the perfect film's by the least movement, which also names any vacant site, and a distance from the defect is from the nearest of that site and its H. r²SCAN and LAK are meta-GGAs, and HSE06 is a screened hybrid. A quadrupole coupling, as NMR sees it, is C_Q = eQV_zz/h, where V_zz is the largest principal value in size of the electric field gradient at the nucleus, with the atoms at rest and no spin. η is that tensor's asymmetry, from 0 to 1, and near 1 the sign of C_Q means little. Q is 2.85783 for ²H, −25.58 for ¹⁷O, 772 for ¹¹⁵In, 107 for ⁷¹Ga and 122 for ⁶⁷Zn, in mb (Pyykkö, Mol. Phys. 116, 1328, 2018), the last good to 8%. The cores are frozen, so their polarisation is left out. The atoms described are any H, any hydroxyl's O, the nearest metal to any H on metal and, where electrons are trapped, the nearby metal or pair of metals whose spheres gain most s electrons in r²SCAN. Beside an H, those must also match the metals that hold the electrons in our DFT code. If that leaves no O or no metal, the most changed one is added, which is that within 4 Å whose 1s level the defect moves most, up or down. In, Ga and Zn count as bonded to O within 2.65, 2.35 and 2.5 Å, and to H within 2.45, 2.2 and 2.25, and H to O within 1.3.", "film's_making": "The film is modelled by 8 cubic, periodic and stoichiometric cells of 168 atoms, with no surface and no hydrogen of their own. A learned potential cooled each from a melt, at 270 K/ps from 1,900 to 700 K, at no pressure. r²SCAN relaxed the cells to zero pressure, though a cube keeps a shear stress of about 1 GPa, and aged them: it put a vacancy (neutral, and +2) or a proton at each O, or a hydride beside each metal atom, relaxed, undid that and relaxed again, and kept any form that was over 0.04 eV lower with no O–O or metal–metal bond. A wider search can still find lower ones. A sputtered or ALD film isn't made so, and its structure may differ.", "known_errors": "Against PySCF's r²SCAN with all electrons in 11 small molecules, the gradients at In, Ga and Zn were on average 10 to 12% too small with the usual potentials, and 2 to 4% with semicore ones, which free the next s and p shells. With either they were about 4% too small at O, and 3% too large at H. In four cells of amorphous InGaZnO₄, semicore potentials raised In's by 10%, Ga's by 9% and Zn's by 4%. No value here is corrected for that. In five defects' cells with the usual potentials, a cutoff of 600 eV or four k-points moved an element's in r²SCAN by under 1% on average. No larger cell was tried, and no second code has repeated a film.", "lab_check": "Against seven measured couplings of Zn, Ga and O in crystalline oxides and hydroxides, r²SCAN's median miss was 20%, which misses our bar of 15%, LAK's 20% and HSE06's 18%. r²SCAN's were 20 to 26% too small at three Ga, 43% at the one Zn, and up to 17% too large at three O. With semicore potentials, which we tried afterwards, its median miss was 18%. We found none at In or H, or in a film.", "series": "Quadrupole couplings: single H atoms in oxygen vacancies in amorphous InGaZnO₄ (cooled at 270 K/ps)", "cell": {"name": "cell 2, site 146", "atoms_with_no_defect": "In24 Ga24 Zn24 O96", "side_Å": 13.05, "film's_density_g/cm³": 5.75}, "charge": "+1", "hydrogen_is": "H on metal", "metals_about_the_vacant_site_in_the_perfect_film": "InGaZn2", "atoms_within_4_Å_of_the_defect_or_described_below,_by_their_numbers_in_this_cell,_xyz_in_Å": "the vacant site: 0.00 -0.38 -0.34; H 167: 0.00 0.00 0.00; Ga 26: -1.11 -0.02 1.10; Zn 59: -1.34 -1.10 -2.18; Zn 63: 2.34 -1.35 -0.27; O 159: -1.32 0.77 -2.27; In 21: 1.46 1.57 -1.63; O 87: -2.77 0.07 0.15; O 88: 2.35 -0.21 -1.80; O 109: -1.22 -1.58 2.03; O 155: 1.53 2.41 0.25; O 76: 2.45 -0.58 1.38; O 79: -1.47 1.45 2.19; Ga 41: -2.71 1.37 -1.19; O 92: 2.14 -3.01 -1.06; O 122: -2.15 -2.74 -1.83; In 8: 2.76 1.49 1.61; O 125: -0.18 -1.96 -3.52; O 113: -2.21 2.95 -0.41; O 94: 1.28 1.57 3.32; Zn 69: 1.56 -2.93 -2.87", "nuclei": [{"nucleus": "²H of atom 167", "is": "an H on metal", "neighbours_(and_how_many_O_each_metal_has)": "Ga at 1.57 Å (3 O); nearest O at 2.73 and 2.77 Å", "C_Q_MHz": {"r²SCAN": 0.078, "LAK": 0.082, "HSE06": 0.078}, "η": {"r²SCAN": 0.02, "LAK": 0.01, "HSE06": 0.02}}, {"nucleus": "¹⁷O of atom 88", "is": "the most changed O within 4 Å", "neighbours_(and_how_many_O_each_metal_has)": "Zn at 1.91 Å (3 O), In at 2.00 Å (4 O), In at 2.13 Å (5 O)", "from_the_defect_Å": 2.77, "in_the_perfect_film": "Zn at 1.94 Å (4 O), In at 2.05 Å (5 O), In at 2.06 Å (5 O)", "moved_from_there_Å": 0.24, "in_the_perfect_film_in_r²SCAN": {"C_Q_MHz": 5.32, "η": 0.68}, "C_Q_MHz": {"r²SCAN": 5.32, "LAK": 4.97, "HSE06": 5.58}, "η": {"r²SCAN": 0.74, "LAK": 0.8, "HSE06": 0.72}}, {"nucleus": "⁷¹Ga of atom 26", "is": "the nearest metal to an H on metal", "neighbours": "O at 1.82, 1.86 and 1.91 Å; H at 1.57 Å; nearest metal Ga at 3.12 Å", "from_the_defect_Å": 1.57, "in_the_perfect_film": "O at 1.80, 1.84, 1.85 and 1.91 Å; nearest metal Zn at 3.11 Å", "moved_from_there_Å": 0.08, "in_the_perfect_film_in_r²SCAN": {"C_Q_MHz": 19.8, "η": 0.18}, "C_Q_MHz": {"r²SCAN": 22.6, "LAK": 22.6, "HSE06": 23.3}, "η": {"r²SCAN": 0.81, "LAK": 0.79, "HSE06": 0.78}}], "other_atoms_within_4_Å": {"columns": "the atom (and its neighbours), its distance from the defect in Å, C_Q in MHz in the perfect film in r²SCAN, the same here in r²SCAN, LAK and HSE06, and η here in r²SCAN", "rows": ["Zn 59 (3 O, was 4 O) 2.39 23.3 47.9 48.6 48.7 0.66", "Zn 63 (3 O, was 4 O) 2.54 31.2 55.3 56.2 56.5 0.45", "O 159 (GaZn2, was InGaZn2) 2.60 1.75 2.63 2.42 2.75 0.54", "In 21 (4 O, was 5 O) 2.70 -252 -474 -470 -509 0.86", "O 87 (Ga3) 2.77 5.29 5.00 4.64 5.21 0.48", "O 109 (InGaZn) 2.85 4.93 5.11 4.70 5.38 0.59", "O 155 (In3) 2.87 3.54 3.77 3.37 4.00 0.21", "O 76 (In2Zn) 2.87 4.66 4.32 3.92 4.53 0.36", "O 79 (InGa2) 3.01 5.55 5.09 4.69 5.34 0.57", "Ga 41 (4 O) 3.26 -9.5 -9.6 -9.6 -9.9 0.37", "O 92 (InZn2) 3.47 5.24 4.95 4.36 5.23 0.48", "O 122 (InGaZn) 3.52 -4.02 -4.77 -4.44 -4.90 0.86", "In 8 (6 O) 3.53 181 181 180 191 0.85", "O 125 (InGaZn2) 3.55 -2.36 -1.69 -1.63 -1.78 0.23", "O 113 (InGa2) 3.71 5.02 5.45 4.95 5.72 0.39", "O 94 (InGa2, was In2Ga2) 3.89 4.40 4.64 4.36 4.85 0.23", "Zn 69 (4 O) 3.92 -27.7 -25.1 -25.4 -26.4 0.58"]}, "run_times": ["r²SCAN ground state, with core levels and field gradients, in VASP, 2 runs (168 atoms): 478 to 799 s each on 16 vCPUs (AMD EPYC, Intel Xeon).", "LAK ground state, with core levels and field gradients, in VASP (168 atoms): 1,249 s on 16 vCPUs (AMD EPYC).", "HSE06 ground state, with core levels and field gradients, in VASP (168 atoms): 3,831 s on 16 vCPUs (Intel Xeon)."]}